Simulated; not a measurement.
{"formula": "CsTeSe3", "space_group": "P2_1/c", "property": "point defect", "of": {"defect": "Cs vacancy"}, "method": {"name": "HSE06 supercell at one k-point, with the atoms held where r²SCAN+rVV10 left them after a search in PBEsol, and corrected for its size", "program": "VASP 6.6.1, with our DFT code for the band gap and the permittivities, and pydefect 0.10.1 for the correction", "known_error": "This sort of defect wasn't checked systematically, but donors' levels deeper than 0.1 eV were 0.3 eV from measured ones on average, and anion vacancies' 0.5 eV."}, "notes": ["Charges from +3 to −1 were calculated, in a supercell of 60 atoms whose images lie 10.1 Å apart. There, at one mean-value k-point, away from Γ, VASP relaxed eight defect structures with PBEsol, and then, with r²SCAN+rVV10, the best at each charge that the defect held. A relaxation stops, often at its first step in the second functional, once it is predicted to gain under 4 meV more in the first or 8 meV in the second, and that gain is counted. One that runs out of steps may have up to 50 meV left. The size correction (after Kumagai and Oba) uses a static permittivity of 8 to 23 by axis.", "A shallow level's depth isn't the hybrid's own, since the model takes its mass and permittivity from the study in r²SCAN.", "The remaining notes are on the crystal's structure and ground state.", "Without spin–orbit coupling, a narrow gap in r²SCAN+rVV10 of a compound of Sb, Te, Hg or Tl can be too wide as well as too narrow."], "caution": "Some of these results are doubtful; see the notes after them.", "values": {"host_band_gap_eV": 1.3, "stable_charges": [0, -1], "transition_levels": [{"charges": "0/-1", "above_valence_band_eV": 0.03, "below_conduction_band_eV": 1.28, "kind": "shallow acceptor"}]}, "structure": {"cell": {"a": 7.44, "b": 6.756, "c": 13.426, "beta": 95.66}, "sites": [["Cs", "4e", 0.1384, 0.1104, 0.3568], ["Te", "4e", 0.3762, 0.5663, 0.6246], ["Se", "4e", 0.1151, 0.5975, 0.4678], ["Se", "4e", 0.3469, 0.0059, 0.7095], ["Se", "4e", 0.4528, 0.1982, 0.5798]], "relaxed_in": "r²SCAN+rVV10", "starting_structure": "a calculated one from the Materials Project"}, "ground_state": {"method": "r²SCAN+rVV10", "program": "our DFT code", "energy_above_hull_meV_per_atom": 0, "magnetic_order": "none"}, "notes_on_the_results": {"notes": ["VASP then ran HSE06 on two of the defect's structures and on the perfect cell, with the atoms held. Those are the states that were stable in r²SCAN or might become so, and the hybrid hasn't tested any other charge. The valence-band top is the perfect cell's highest level, moved by r²SCAN's step from its k-point to the true top, and the gap of 1.3 eV is HSE06's by our DFT code. These values leave out spin–orbit coupling, which narrows the ground state's gap by 0.02 eV.", "As the Fermi level rises through the gap, the defect's charge goes from 0 to −1. (0/−1) is shallow: no deeper state of its hole was found, and a hydrogen-like model with a calculated band mass of 0.43 free-electron masses binds it by roughly 0.027 eV. No positive state was found to be stable in the gap.", "Counting from the valence-band top, the study from r²SCAN+rVV10's energies, in the same gap, has (0/−1) shallow, about 0.027 eV from the valence-band top by a hydrogen-like model.", "At a charge of −1, its 8 nearest Se (at first 3.62 to 4.09 Å away) move by under 0.05 Å on average, and its 2 nearest Te (at first 3.92 to 4.21 Å away) move about 0.05 Å inwards.", "In HSE06 some of the charge is in a band at a charge of 0, so that state is left out.", "These further numbers aren't settled. A state at a charge of 0 isn't counted, since some of the charge is in a band. If it is counted, then by HSE06's own states, at 0 and −1, (0/−1) lies 0.20 eV inside the valence band. The energy of so spread a hole depends on the cell. At its one k-point, the perfect crystal's highest filled level lies 0.43 eV below the valence-band top, and the hole gains up to 0.06 eV by exchange with itself."]}, "run_times": {"this_property": ["Our DFT code, r²SCAN single point (20 atoms, 18 k-points): 13 s on 4 vCPUs (Intel Xeon 6975P-C).", "Our DFT code, r²SCAN single point (20 atoms, 60 k-points): 12 s on 16 vCPUs (AMD EPYC).", "Our DFT code, r²SCAN single point with band energies, 4 runs (20 atoms): from 16 s (18 k-points, bands at 10 k-points) to 97 s (18 k-points, bands at 26 k-points) on 4 vCPUs, summing to 4.0 min.", "Our DFT code, HSE06 single point with band energies (20 atoms, 24 k-points, bands at 3 k-points): 6.1 min on 32 vCPUs (Intel Xeon).", "Our DFT code, r²SCAN DFPT Γ-point phonons, permittivity and Born charges with their ground state (20 atoms, 36 k-points, further k-points of its own for the field's response): 4.0 min on 16 vCPUs (AMD EPYC).", "pydefect, finite-size charge corrections, 18 runs: 2 to 5 s each on 4 vCPUs (AMD EPYC), summing to 51 s.", "Its runs, timed or not, include those on the perfect crystal, and the semilocal search for the defect's structures."]}}